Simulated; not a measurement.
{"formula": "Ti4ZnC2Sb", "space_group": "P-6m2", "property": "Bader charges", "method": {"name": "r²SCAN, with Bader's analysis of the density", "program": "our DFT code", "known_error": "In our tests on over 100 crystals, our DFT code's and VASP's mean charges of an element differed by 0.01 e in the median, and by about 0.3 e at most, in perchlorates, where our DFT code's match a calculation with all the electrons."}, "notes": ["A Bader charge is not an oxidation state: in a salt it's usually smaller, and in an alloy it also counts how the atoms share the space.", "Our own script averages the atoms' charges, and gives any maximum of the density on a bond between two like atoms of a non-metal or metalloid to those atoms.", "Electrons between the atoms, as in an electride, count as an atom's unless the density has a maximum there.", "The values leave out spin–orbit coupling."], "structure": {"cell": {"a": 3.139, "c": 13.407}, "sites": [["Ti", "2g", 0, 0, 0.3318], ["Ti", "2h", "1/3", "2/3", 0.1646], ["Zn", "1a", 0, 0, 0], ["C", "2i", "2/3", "1/3", 0.2478], ["Sb", "1d", "1/3", "2/3", 0.5]], "relaxed_in": "r²SCAN", "starting_structure": "a calculated one from the Open Quantum Materials Database"}, "values": {"mean_charges_e": {"Ti": 1.5, "Zn": -0.9, "C": -2.1, "Sb": -0.89}, "mean_basin_volumes_Å3": {"Ti": 9.9, "Zn": 22.4, "C": 13.7, "Sb": 25.0}}, "ground_state": {"method": "r²SCAN", "program": "our DFT code", "energy_above_hull_meV_per_atom": 74, "magnetic_order": "none"}, "run_times": {"this_property": ["Our DFT code, r²SCAN single point with Bader charges (8 atoms, 1,024 k-points): 31 s on 4 vCPUs (AMD EPYC)."]}}